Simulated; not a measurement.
{"formula": "Co3SnO8", "space_group": "P6_3mc", "property": "relaxed structure and formation energy", "method": {"name": "r²SCAN+U (U = 2.3 eV on Co)", "program": "dft", "known_error": "On oxides and halides with a U in our tests, it missed measured formation enthalpies by 0.03 eV per atom and volumes by 1% on average. Its competing phases and elements may have used any of our builds. Put on one zero, their energies agreed within 0.13 meV per atom in nine of ten, but about one magnetic run in fifty ended in another state."}, "notes": ["A learned potential took the relaxation's first steps, and DFT finished it. No distortion of lower symmetry was looked for, except any that an order of spins or orbitals brings, so the crystal may be unstable against one.", "The values with spin–orbit coupling rest on a further run, with no atom moved and the spins started along c. All the others leave it out.", "The hull is built from a list of measured and predicted phases of these elements, in the same method. Most of those were relaxed by a learned potential and then loosely by DFT, which in a few left the potential's cell as it was.", "The energies of the metals with a U, and of O₂, F₂ and Cl₂, each have a shift that is fitted to measured formation enthalpies.", "A label such as O1 counts that element's sites, in the structure's order.", "The formation energy is relative to Co's fitted energy, grey Sn and O₂'s fitted energy.", "Our list of phases has no other structure of this formula, so none was compared.", "The relaxed crystal is itself among the listed phases, one from the Materials Project.", "In our tests on oxides, the gap in r²SCAN with a U missed measured ones by 0.5 eV on average, and was about as often too wide as too narrow.", "r²SCAN+U can choose the wrong magnetic order, or give one to a crystal that really has none."], "caution": "Some of these results are doubtful; see the notes after them.", "values": {"formation_energy_eV_per_atom": -1.069, "energy_above_hull_meV_per_atom": 187, "band_gap_eV": 1.46, "gap_is_direct": true, "least_direct_gap_eV": 1.46, "density_g_per_cm3": 5.59, "volume_Å3_per_atom": 10.49, "magnetic_order": "ferromagnetic", "kind_of_order_is_decided_in_this_method": false, "net_moment_μB_per_formula_unit": 3.0, "formation_energy_with_spin_orbit_eV_per_atom": -1.067, "band_gap_with_spin_orbit_eV": 1.45, "dimensions_of_bonding": 3, "is_polar": true, "nearest_neighbours_Å": {"Co–O": 1.85, "Sn–O": 2.03}, "neighbours": {"Co": "6 O (2 at 1.85, 2 at 1.86 and 2 at 1.89 Å) [CoO₆ octahedron, angles 82 to 97°]", "Sn": "6 O (3 at 2.03 and 3 at 2.12 Å) [SnO₆ octahedron, angles 74 to 95°]", "O1": "3 Co at 1.89 Å", "O2": "3 Co at 1.89 Å", "O3": "2 Co at 1.85 Å and 1 Sn at 2.03 Å", "O4": "2 Co at 1.86 Å (97° apart) and 1 Sn at 2.12 Å"}, "shortest_distances_of_other_pairs_Å": {"Co–Co": 2.79, "Co–Sn": 3.04}, "lowest_mixture_of_other_formulas": [{"formula": "Co3O4", "space_group": "Fd-3m", "share_of_atoms": 0.583, "formation_energy_eV_per_atom": -1.309, "structure_is_from": "the Materials Project"}, {"formula": "SnO2", "space_group": "P4_2/mnm", "share_of_atoms": 0.25, "formation_energy_eV_per_atom": -1.968, "structure_is_from": "the Materials Project"}, {"formula": "O2", "share_of_atoms": 0.167}], "energy_above_that_mixture_meV_per_atom": 187}, "structure": {"cell": {"a": 5.61, "c": 9.236}, "sites": [["Co", "6c", 0.1675, 0.8325, 0], ["Sn", "2b", "1/3", "2/3", 0.2785], ["O", "2a", 0, 0, 0.105], ["O", "2b", "1/3", "2/3", 0.8937], ["O", "6c", 0.1571, 0.8429, 0.3959], ["O", "6c", 0.4838, 0.5162, 0.1129]], "relaxed_in": "r²SCAN+U (U = 2.3 eV on Co)", "before_relaxation": {"source": "a calculated one from the Alexandria database", "space_group": "P6_3mc", "cell": {"a": 5.675, "c": 9.374}, "sites": [["Co", "6c", 0.1677, 0.8323, 0], ["Sn", "2b", "1/3", "2/3", 0.2786], ["O", "2a", 0, 0, 0.1029], ["O", "2b", "1/3", "2/3", 0.8954], ["O", "6c", 0.1566, 0.8434, 0.3965], ["O", "6c", 0.4839, 0.5161, 0.1124]]}}, "notes_on_the_results": {"notes": ["The lowest orders that were compared lie within 1 meV per magnetic atom of each other, so in this method the crystal would order only below about 10 K, if at all, unless other pairs of spins couple more strongly.", "Through its 6 O, Co shares edges with 4 Co and 1 Sn, and corners with 2 Sn. Through its 6 O, Sn shares edges with 3 Co, and corners with 6 Co.", "The magnetic order is undecided, since the lowest states are too close to rank with confidence.", "Occupations of the d shells' natural orbitals, out of 1 for each spin, with U = 2.3 eV on Co: Co, majority 1.00, 0.99 × 2, 0.54, 0.53 and minority 0.99 × 2, 0.49, 0.36, 0.21.", "The electrons with a U may settle in several states, and this is the lowest that a search found in this cell.", "The band gap is direct, at K. Both edges of the gap belong to the minority spin. The conduction bands are as low at H, to within 0.01 eV."]}, "run_times": {"relaxation_and_ground_state": ["The learned potential PET-OMat, first guess at the structure, which DFT may not use (24 atoms): 11 s on 4 vCPUs (AMD EPYC).", "r²SCAN+U single point, 18 runs (24 atoms): from 9 s (48 k-points, light settings) to 2.8 min (48 k-points, spin-polarised) on 4 vCPUs (AMD EPYC), summing to 13 min.", "r²SCAN+U single point, 21 runs (spin-polarised): from 13 s (24 atoms, 48 k-points, light settings) to 1.8 min (48 atoms, 72 k-points, light settings) on 16 vCPUs (AMD EPYC), summing to 13 min.", "r²SCAN+U search for the lowest filling of the orbitals, 3 runs (24 atoms, 18 k-points, spin-polarised, light settings): 37 s to 5.8 min each on 4 vCPUs (AMD EPYC), summing to 11 min.", "r²SCAN+U relaxation, 5 runs (spin-polarised): from 18 s (24 atoms, 48 k-points, 5 steps) to 4.4 min (24 atoms, 196 k-points, 8 steps) on 16 vCPUs (AMD EPYC), summing to 9.2 min.", "r²SCAN+U single point with band energies, 4 runs (24 atoms, spin-polarised): from 12 s (48 k-points, bands at 14 k-points) to 38 s (192 k-points, bands at 50 k-points) on 16 vCPUs (AMD EPYC), summing to 1.9 min.", "r²SCAN+U+SOC single point with band energies (24 atoms, 48 k-points, bands at 14 k-points): 21 s on 16 vCPUs (AMD EPYC).", "Together these used 8.0 vCPU-hours."]}}